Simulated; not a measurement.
{"formula": "BaZn(BO3)F", "space_group": "P-6", "property": "point defect", "of": {"defect": "O vacancy"}, "method": {"name": "r²SCAN supercell at one k-point, searched from several starting structures in PBEsol, corrected for its size, and set against HSE06's band edges", "program": "VASP 6.6.1, with our DFT code for the band edges and the permittivity, and pydefect 0.10.1 for the correction", "known_error": "Seven anion vacancies' levels were 0.6 eV from measured ones on average; formation energies were 0.5 eV off for Schottky and Frenkel pairs, nearly all in halides, and a like calculation of neutral oxygen vacancies was 0.8 eV off."}, "notes": ["Charges from +2 to 0 were calculated, in a supercell of 56 atoms whose images lie 10.0 Å apart. There, at one mean-value k-point, away from Γ, VASP relaxed six defect structures with PBEsol, and then, with r²SCAN, the best at each charge that the defect held. A relaxation stops, often at its first step in the second functional, once it is predicted to gain under 4 meV more in the first or 8 meV in the second, and that gain is counted. One that runs out of steps may have up to 50 meV left. The size correction (after Kumagai and Oba) uses a static permittivity of 8.9 to 11.7 by axis.", "The remaining notes are on the crystal's structure and ground state.", "The gap in r²SCAN is typically 20 to 30% too narrow, by our tests."], "caution": "Some of these results are doubtful; see the notes after them.", "values": {"host_band_gap_eV": 5.47, "stable_charges": [2, 0], "further_charges_may_be_stable": true, "transition_levels": [{"charges": "+2/0", "above_valence_band_eV": 2.94, "below_conduction_band_eV": 2.53}], "formation_energy_with_fermi_level_at_valence_band_top_eV": {"+2": -3.61, "+1": -0.29, "0": 2.27}, "formation_energy_with_fermi_level_in_mid_gap_eV": 1.86, "growth_for_these_energies": {"favours_the_defect": "most", "chemical_potentials_from_elements_at_0_K_eV": {"O": -3.27}, "in_equilibrium_with": ["the phases into which the crystal would decompose, in its place", "elemental Zn", "solid ZnO from the Materials Project"]}, "opposite_growth": {"chemical_potentials_from_elements_at_0_K_eV": {"O": -1.1}, "in_equilibrium_with": ["the phases into which the crystal would decompose, in its place", "O₂ gas at 1000 K and 1 bar"], "adds_to_formation_energy_eV": 2.17}, "capture_of_a_carrier": {"charge_before": 1, "captures": "electron", "zero_phonon_line_eV": 2.91, "relaxation_energy_eV": 2.38, "mean_phonon_energy_meV": null, "huang_rhys_factor": null, "classical_barrier_to_nonradiative_capture_eV": null, "emission_peak_if_radiative_eV": null, "emission_width_at_300_K_eV": null}}, "structure": {"cell": {"a": 5.062, "c": 4.294}, "sites": [["Ba", "1a", 0, 0, 0], ["Zn", "1d", "1/3", "2/3", 0.5], ["B", "1f", "2/3", "1/3", 0.5], ["O", "3k", 0.3837, 0.074, 0.5], ["F", "1c", "1/3", "2/3", 0]], "relaxed_in": "r²SCAN", "starting_structure": "a measured one from the Crystallography Open Database"}, "ground_state": {"method": "r²SCAN", "program": "our DFT code", "energy_above_hull_meV_per_atom": 8, "magnetic_order": "none"}, "notes_on_the_results": {"notes": ["Aligned by the mean electrostatic potential, HSE06's valence-band top lies 0.88 eV below r²SCAN's, and its conduction-band bottom 0.38 eV above r²SCAN's, whose gap is 4.21 eV with the supercell's settings. Unless it is said below, a deep level stays put while those edges move, so its depth changes by that edge's shift.", "The level (+2/0) takes more than one electron at once (negative U), and there the charge +1 lies 0.38 eV higher.", "At a charge of +2, one F atom nearby moves 1.3 Å towards the site, and then has 1 Zn at 1.97 Å, 1 B at 2.48 Å and 2 Ba at 2.64 to 2.88 Å, while one other F atom moves 1.2 Å towards the site. At a charge of 0, its nearest B (at first 1.38 Å away) moves about 0.2 Å inwards.", "These energies put the crystal 8 meV per atom above its competing phases of other formulas, which is within the functional's error, so it is taken as level with them, which narrows the chemical potentials' range or fixes them.", "At a charge of +1 the defect can capture an electron from the conduction-band bottom, which frees 2.91 eV. The atoms then rearrange, by 14.3 amu^½ Å in mass-weighted distance, and give 2.38 eV to phonons, so the emission peaks at 0.53 eV. Of that relaxation, 0.41 eV is the correction for the cell's size, mostly for the ions' polarisation beyond it. The motion and its forces are only those within the cell. An atom moves by 1.5 Å or more, so that distance is too long if a like site lies nearer. By the forces that set off that motion, the phonons' mean energy is 23 meV, and so the Huang–Rhys factor is 105. That makes the band 0.55 eV wide at half its height in the cold, and 0.85 eV at 300 K. The two states' parabolas cross 0.03 eV up, which is the classical barrier to capture without light. Any error in HSE06's gap passes into these energies. This capture is at the level (+1/0), 2.56 eV above the valence-band top and 2.91 eV below the conduction-band bottom. That isn't among the levels above, since the state at a charge of +1 misses being stable by 0.38 eV where it comes nearest. In that state, with one unpaired electron and 37% of the atoms' spin on one Zn, one F atom nearby moves 2.5 Å, into the empty site, and then has 1 B at 1.42 Å. One pair of parabolas doesn't describe so long a move, so the phonons' energy, the Huang–Rhys factor and the barrier can't be trusted. By these energies so much of what the capture frees goes to phonons that it would hardly give light, so its peak and width are only for information. In our tests in GaN, this method's emission peaks were 0.15 to 0.9 eV too low.", "No run was made at a negative charge, since the search stops where PBEsol shows no level of the defect's own for more electrons, so such a state isn't ruled out.", "F₂ and O₂ are taken as no richer than at 1000 K and 1 bar, and all else is at 0 K. With the Fermi level less than 1.80 eV above the valence-band top its energy is below zero, so it would form until it had pushed the Fermi level back.", "Only the nearest neighbours are listed, so longer bonds may be left out. HSE06 often makes so wide a gap too narrow, by a few tenths of an eV or, in the widest, by over 2 eV, so levels may lie further from one edge or both than is given, and one just inside the true gap may be missed. The edges' error also passes into the formation energies of charged states, and of those with a shallow or localised carrier."]}, "run_times": {"this_property": ["Our DFT code, r²SCAN single point (7 atoms, 150 k-points): 5 s on 4 vCPUs (Intel Xeon 6975P-C).", "Our DFT code, HSE06 single point with band energies (7 atoms, 80 k-points, bands at 3 k-points): 20 s on 16 vCPUs (AMD EPYC).", "Our DFT code, r²SCAN single point with band energies (7 atoms, 252 k-points, bands at 4 k-points): 7 s on 4 vCPUs (AMD EPYC).", "Our DFT code, r²SCAN DFPT Γ-point phonons, permittivity and Born charges with their ground state (7 atoms, 150 k-points, further k-points of its own for the field's response): 10 s on 16 vCPUs (AMD EPYC).", "pydefect, finite-size charge corrections, 7 runs: 2 to 3 s each on 4 vCPUs, summing to 15 s.", "Its runs, timed or not, include those on the perfect crystal, and any on an element, but not those behind its hull of competing phases."]}}